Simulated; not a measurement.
{"formula": "Ni3Ir", "space_group": "Cmmm", "property": "magnetocrystalline anisotropy and orbital moments", "method": {"name": "r²SCAN with spin–orbit coupling, in the projected form, by second variation, summed by tetrahedra, without the spins' canting", "program": "dft", "known_error": "On 20 ferromagnetic metals in our tests, given their measured structures and orders, it had the measured easy direction for 16 and the anisotropy constant within a factor of two for 10, but another order can reverse its sign. r²SCAN has no unique form for spins that can tilt. On 60 random magnets with small cells, in the DFT code but with smearing, older PAW data and coarser k-meshes, the spin–orbit part in its multicollinear form, which we trust less, differed from the projected form's by a median of 21%, and had the other sign for 6."}, "notes": ["The anisotropy field is 2K/M, the magnetic hardness is √(K/μ₀M²), and the bound on the energy product is for a coercivity as large as that field.", "With so heavy an element, second variation can be a third off a self-consistent result.", "The anisotropy is for 0 K, and includes the dipolar energy. We haven't tested the orbital moments against measurements.", "An element's sites are numbered as they come in the structure.", "The remaining notes are on the crystal's structure and ground state.", "r²SCAN can give a metal moments that are too large, or that the real one lacks, and can choose the wrong order."], "structure": {"cell": {"a": 5.099, "b": 7.168, "c": 2.56}, "sites": [["Ni", "2a", 0, 0, 0], ["Ni", "4f", 0.25, 0.25, 0.5], ["Ir", "2b", 0.5, 0, 0]], "relaxed_in": "r²SCAN", "starting_structure": "a calculated one from the Alexandria database"}, "values": {"anisotropy_constant_MJ_per_m3": 2.36, "anisotropy_energy_meV_per_magnetic_atom": 0.23, "easy_axis": "b", "hard_axis": "c", "direction_is_clear_of_the_k_point_error": true, "anisotropy_field_T": 9.3, "magnetic_hardness_parameter": 2.71, "bound_on_the_energy_product_kJ_per_m3": 80, "spin_magnetisation_T": 0.64, "orbital_moments_μB": {"spins along b": {"Ni1": 0.053, "Ni2": 0.049, "Ir": 0.06}, "spins along a": {"Ni1": 0.074, "Ni2": 0.032, "Ir": 0.053}}}, "ground_state": {"method": "r²SCAN", "program": "dft", "energy_above_hull_meV_per_atom": 25, "magnetic_order": "ferromagnetic"}, "notes_on_the_results": {"notes": ["Spin–orbit coupling is added to the collinear state by second variation. In r²SCAN the spin moments within atomic spheres are Ni1 0.94, Ni2 0.68, Ir 0.43 μB. The magnetic atoms are taken to be those of Ni1 and Ni2.", "The easiest direction is b. Spins along a cost 0.230 meV per magnetic atom more, and along c, the hardest, 0.599. The barrier between the first two is K = 2.36 MJ/m³, to within about 0.22 from the k-points and how they are summed.", "In meV per magnetic atom, the energy along a less that along b is made of +0.198 from spin–orbit coupling in second variation with smearing, +0.032 from removing the smearing and +0.000 from the dipolar fields between the atoms (without a sample's shape). Half the change in each element's spin–orbit energy is Ni +0.061, Ir +0.146. That splits what two elements cause together equally between them, and would add up to the first part if second order were exact.", "Orbital moments are means over a site's atoms, projected on orthogonalised (Löwdin) atomic orbitals, in second variation, and positive where parallel to the atom's spin.", "The dipolar part is summed over the spin density of the run without spin–orbit coupling. It leaves out each atom's field on itself, taking an atom to be all the points that lie nearest to it.", "In its projected form, r²SCAN sees the spin density only along the direction that is being tested, so a tilt of the spins away from that direction has no exchange field. Symmetry lets the spins cant when they lie along some of these directions. The projected form leaves out the energy of that canting, which can exceed the whole anisotropy, and reverse its sign.", "The finest k-mesh has 27,000 points. The directions' energies are summed on it by tetrahedra, which have no smearing but converge more slowly with the k-mesh. The density, the spin and orbital moments and the elements' shares have a Gaussian smearing of 0.1 eV. The PAW data and the cutoff, of 627 eV, are the defaults of the DFT code.", "The remaining notes are on the crystal's structure and ground state.", "Another structure of this formula, one from Alexandria in space group Pnma, lies 10 meV per atom below the crystal."]}, "run_times": {"this_property": ["r²SCAN single point (4 atoms, 1,000 k-points, spin-polarised): 15 s on 4 vCPUs (Intel Xeon).", "NumPy and SciPy, dipolar sum over the spin density: 2 s on 4 vCPUs (Intel Xeon).", "r²SCAN single point with force-theorem magnetic anisotropy, continued from the converged state, 2 runs (4 atoms, 1,000 k-points, spin-polarised): 2.2 min (8,000-point k-mesh for the non-self-consistent bands) and 5.1 min (27,000-point k-mesh for the non-self-consistent bands) on 4 vCPUs (Intel Xeon).", "Together these used 30 vCPU-minutes."]}}